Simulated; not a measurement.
{"formula": "K2PbZrTe4", "space_group": "P2/m", "property": "relaxed structure and formation energy", "method": {"name": "r²SCAN+rVV10", "program": "dft"}, "notes": ["A learned potential took the relaxation's first steps, and DFT finished it. No distortion of lower symmetry was looked for, except any that an order of spins or orbitals brings, so the crystal may be unstable against one.", "The values with spin–orbit coupling rest on a further run, with no atom moved. All the others leave it out. In our tests on four compounds of Pb, formation energies lay 0.12 eV per atom below measured enthalpies on average without the coupling, and 0.03 below with it.", "The hull is built from a list of measured and predicted phases of these elements, in the same method. Most of those were relaxed by a learned potential and then loosely by DFT, which in a few left the potential's cell as it was.", "In our tests the cohesive energies of 22 transition metals missed by 0.4 eV per atom on average, and a compound carries its elements' errors in proportion.", "Without spin–orbit coupling, which lowers free atoms of Tl, Pb, Bi and Po, the cohesive energy is too high.", "A label such as K1 counts that element's sites, in the structure's order.", "The formation energy is relative to bcc K, fcc Pb, ω-Zr (lower in r²SCAN+rVV10 than its usual form) and trigonal Te.", "Our list of phases has no other structure of this formula, so none was compared.", "Without spin–orbit coupling, the gap in r²SCAN+rVV10 of a compound of Pb, Bi or Po can be far wider than the real one, as it is in PbTe and Bi₂Te₃.", "With spin–orbit coupling a gap in r²SCAN+rVV10 is usually too narrow, so it needn't be nearer the real one than the gap without."], "caution": "Some of these results are doubtful; see the notes after them.", "values": {"formation_energy_eV_per_atom": -1.034, "energy_above_hull_meV_per_atom": 0, "cohesive_energy_eV_per_atom": 3.65, "band_gap_eV": 0.4, "gap_is_direct": false, "least_direct_gap_eV": 0.54, "density_g_per_cm3": 5.31, "volume_Å3_per_atom": 34.69, "magnetic_order": "none", "formation_energy_with_spin_orbit_eV_per_atom": -1.004, "band_gap_with_spin_orbit_eV": 0.27, "least_direct_gap_with_spin_orbit_eV": 0.4, "dimensions_of_bonding": 3, "is_polar": false, "nearest_neighbours_Å": {"Zr–Te": 2.91, "Pb–Te": 3.18, "K–Te": 3.39}, "neighbours": {"K1": "6 Te (4 at 3.59 and 2 at 3.62 Å) [KTe₆ octahedron, angles 75 to 105°]", "K2": "6 Te (2 at 3.39 and 4 at 3.40 Å) [KTe₆ octahedron, angles 76 to 104°]", "Pb": "6 Te (2 at 3.18 and 4 at 3.19 Å) [PbTe₆ octahedron, angles 81 to 99°]", "Zr": "6 Te (2 at 2.91 and 4 at 2.98 Å) [ZrTe₆ octahedron, angles 85 to 95°]", "Te1": "1 Zr at 2.91 Å, 2 Pb at 3.19 Å and 3 K (2 at 3.40 and 1 at 3.62 Å)", "Te2": "2 Zr at 2.98 Å, 1 Pb at 3.18 Å and 3 K (1 at 3.39 and 2 at 3.59 Å)"}, "lowest_mixture_of_other_formulas": [{"formula": "K2ZrTe3", "space_group": "P2_1/m", "share_of_atoms": 0.75, "formation_energy_eV_per_atom": -1.216, "structure_is_from": "OQMD"}, {"formula": "PbTe", "space_group": "Fm-3m", "share_of_atoms": 0.25, "formation_energy_eV_per_atom": -0.489, "structure_is_from": "the Materials Project"}], "energy_above_that_mixture_meV_per_atom": 0}, "structure": {"cell": {"a": 7.883, "b": 4.39, "c": 8.37, "beta": 106.66}, "sites": [["K", "1a", 0, 0, 0], ["K", "1e", 0.5, 0.5, 0], ["Pb", "1f", 0, 0.5, 0.5], ["Zr", "1g", 0.5, 0, 0.5], ["Te", "2m", 0.264, 0, 0.711], ["Te", "2n", 0.2858, 0.5, 0.2976]], "relaxed_in": "r²SCAN+rVV10", "before_relaxation": {"source": "a calculated one from the Alexandria database", "space_group": "P2/m", "cell": {"a": 7.974, "b": 4.434, "c": 8.497, "beta": 106.6}, "sites": [["K", "1a", 0, 0, 0], ["K", "1e", 0.5, 0.5, 0], ["Pb", "1f", 0, 0.5, 0.5], ["Zr", "1g", 0.5, 0, 0.5], ["Te", "2m", 0.2647, 0, 0.7081], ["Te", "2n", 0.288, 0.5, 0.3007]]}}, "notes_on_the_results": {"notes": ["With a gap as narrow as this crystal's, r²SCAN+rVV10 can put the wrong valley lowest, as it does in Ge.", "Through its 6 Te, Pb shares edges with 2 Pb and 4 Zr. Through its 6 Te, Zr shares edges with 4 Pb and 2 Zr. That count leaves out K.", "The relaxed crystal is itself among the listed phases, one from Alexandria.", "No moments survive from a start with parallel spins.", "The band gap is indirect, from the zone-boundary point k = (0.5, 0, 0) to Γ. The least direct gap lies at the zone-boundary point k = (0.5, 0, 0). Here k is in the reciprocal axes of the conventional cell.", "Spin–orbit coupling changes the gap by at most a third, and on average narrows the direct gaps by under a third of the least one, so the bands are taken not to be inverted by it."], "on_the_method": {"known_error": "On compounds with a large volume per atom in our tests, it missed measured formation enthalpies by 0.06 eV per atom and volumes by 1.7% on average. Its competing phases and elements may have used any of our builds. Put on one zero, their energies agreed within 0.13 meV per atom in nine of ten, but about one magnetic run in fifty ended in another state."}}, "run_times": {"relaxation_and_ground_state": ["The learned potential PET-MAD, first guess at the structure, which DFT may not use (8 atoms): 11 s on 4 vCPUs (AMD EPYC).", "r²SCAN+rVV10 single point, 3 runs (8 atoms): from 6 s (48 k-points) to 23 s (36 k-points, spin-polarised) on 4 vCPUs, summing to 39 s.", "r²SCAN+rVV10 single point (8 atoms, 192 k-points): 7 s on 16 vCPUs (Intel Xeon).", "r²SCAN+rVV10 relaxation (8 atoms, 72 k-points, 6 steps): 13 s on 16 vCPUs (Intel Xeon).", "r²SCAN+rVV10 single point with band energies (8 atoms, 80 k-points, bands at 138 k-points): 10 s on 16 vCPUs (Intel Xeon).", "r²SCAN+rVV10 single point with band energies, 3 runs (8 atoms, 80 k-points): from 7 s to 18 s (both of those: bands at 10 k-points) on 4 vCPUs, summing to 39 s.", "r²SCAN+rVV10+SOC single point with band energies, 2 runs (8 atoms, 48 k-points): 14 s (bands at 13 k-points) and 20 s (with a search for the band edges over many further k-points) on 16 vCPUs (Intel Xeon).", "Together these used 23 vCPU-minutes."]}}